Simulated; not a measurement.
{"formula": "AgInP2Se6", "space_group": "P-31c", "property": "effective masses", "method": {"name": "r²SCAN+rVV10 without spin–orbit coupling or phonons, as the bare bands' conductivity masses, averaged over each edge's carriers at 300 K", "program": "The DFT code and BoltzTraP2 26.3.1", "known_error": "In our tests against HSE06 with spin–orbit coupling, r²SCAN's mean masses were 8% off for the electrons of 12 semiconductors and 13% off for the holes of nine, which were mostly too light."}, "notes": ["A carrier's mass is the harmonic mean over directions.", "The distance to the next band is the least at one k-point, among the states within 0.1 eV of the edge.", "Spin–orbit coupling on its heavy atoms can change the masses markedly.", "Spin–orbit coupling splits a degenerate valence top, and can make the holes' density-of-states mass lighter.", "Coordinates of k are in the reciprocal axes of the conventional cell.", "The remaining notes are on the crystal's structure and ground state.", "r²SCAN+rVV10 puts Cu's and Ag's filled d levels too high, so such a compound's gap is typically 0.6 to 1.1 eV too narrow, and can close."], "values": {"electron_mass_mₑ": 0.22, "electron_masses_by_direction_mₑ": {"in the ab plane": 0.19, "along c": 0.32}, "electron_density_of_states_mass_mₑ": 0.22, "effective_density_of_conduction_states_at_300_K_per_cm3": 2.6e+18, "conduction_bottom_at": "Γ", "distance_to_the_next_conduction_band_eV": 0.74, "hole_mass_mₑ": 1.5, "hole_masses_by_direction_mₑ": {"in the ab plane": 1.1, "along c": 7.5}, "hole_density_of_states_mass_mₑ": 4.8, "effective_density_of_valence_states_at_300_K_per_cm3": 2.6e+20, "valence_top_at": "near k = (0.65, −0.3, 0.14)", "distance_to_the_next_valence_band_eV": 0.0}, "structure": {"cell": {"a": 6.492, "c": 13.416}, "sites": [["Ag", "2c", "1/3", "2/3", 0.25], ["In", "2a", 0, 0, 0.25], ["P", "4f", "1/3", "2/3", 0.6656], ["Se", "12i", 0.0159, 0.3373, 0.6183]], "relaxed_in": "r²SCAN+rVV10", "starting_structure": "a measured one from the Crystallography Open Database"}, "ground_state": {"method": "r²SCAN+rVV10", "program": "dft", "energy_above_hull_meV_per_atom": 0, "magnetic_order": "none"}, "notes_on_the_results": {"notes": ["Two bands meet at the valence top."]}, "run_times": {"this_property": ["r²SCAN+rVV10 single point with band energies, 7 runs (20 atoms, 75 k-points): from 7 s (bands at 1 k-point) to 55 s (bands at 320 k-points) on 16 vCPUs (AMD EPYC), summing to 3.3 min.", "BoltzTraP2, band interpolation and Boltzmann transport (20 atoms, 6 bands, 440 irreducible k-points): 11 s on 4 vCPUs (AMD EPYC).", "Together these used 54 vCPU-minutes."]}}